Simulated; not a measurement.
{"guest": "Ti", "face": "Al(111)", "about": "Ti in place of Al, from the face inwards. That bears on whether it gathers at the face of a growing film of Al, or is buried in it.", "method": "Plane-wave PAW DFT in VASP 6.6.1, with its usual datasets at 450 eV. rev-vdW-DF2 made the structures, from the proposals of the learned potential PET-MAD. RPBE, BEEF-vdW and r²SCAN+rVV10 are single points on those, with all lengths scaled to each one's own lattice. The face is an ideal one, in a small cell with no other defect, and energies are electronic unless they say otherwise. The slab is Al42, 11.7 Å thick with its lowest 14 atoms held, in a cell of 0.49 nm² by 25.2 Å. Its k-mesh is 3×3 for structures and 7×7 for energies, which are extrapolated from a Gaussian smearing of 0.2 eV, and have a dipole correction. The slab's runs have no spin, and each state was tested for a magnet from one start in rev-vdW-DF2. Against rev-vdW-DF2's, lengths are +0.6% in RPBE, -0.4% in BEEF-vdW, -1.3% in r²SCAN+rVV10. The guest is counted from solid Ti, and the atom that it replaces from solid Al.", "search": "One Al atom was replaced in each of 3 of its planes. At each site, PET-MAD relaxed 32 starts up to 1.5 Å off the site, and DFT the lowest one or two that stayed within 2.4 Å of it and left the other atoms on theirs. Any structure in which whole planes of the film had slid was set aside, even if lower, since these values are for the unfaulted film. The guest may be lower between the atoms, on top of the face, or where a neighbour has filled the site, none of which is sought here, and nor is any barrier.", "known_errors": ["Our check against measurements, mostly quoted ones, had only lone atoms in pure metals, with no halogen and only two on a lattice site. It added the interstitials' zero-point energies. For the deepest H's energy against the enthalpy of solution in the bulk, in 14 cases (H), rev-vdW-DF2 was off by a mean 0.11 eV (24% of their mean size), and by 21% in the changes between them, which met our mark. The first figure is 42% in RPBE, 52% in BEEF-vdW and 23% in r²SCAN+rVV10. For the face's state against the deepest, beside the enthalpy of segregation, in 15 cases (C, S, Si and H), rev-vdW-DF2 was off by a mean 0.29 eV (23% of their mean size), and by 56% in the changes between them, which missed our mark. The first figure is 25% in RPBE, 25% in BEEF-vdW and 30% in r²SCAN+rVV10. Those on a lattice site were off by 0.70 eV (50%) and 0.75 eV (79%), against measurements that we had marked beforehand as weak.", "In random samples, the differences between a case's states and tops moved by a mean 0.01 eV (1% of their mean size) and at most 0.10 eV, in 174 cases, with two more k-points each way in rev-vdW-DF2. Lone atoms' formation energies then moved by a mean 0.01 eV (1% of their mean size) and at most 0.14 eV, in 171 cases. The Bader charges' grid wasn't tested.", "Our DFT code, a second code with its own datasets, differed on the energies between states and tops by a mean 0.02 eV (1% of their mean size) and at most 0.14 eV, in 122 cases, and in r²SCAN+rVV10 by a mean 0.02 eV (1% of their mean size) and at most 0.15 eV, in 122 cases. It didn't repeat the formation energies.", "On lattice sites, a larger slab moved those differences in rev-vdW-DF2 by a mean 0.11 eV (13% of their mean size) and at most 0.53 eV, in 18 cases, and the formation energies by a mean 0.09 eV (5% of their mean size) and at most 0.59 eV, in 20 cases.", "Between the atoms, a larger slab moved those differences in rev-vdW-DF2 by a mean 0.08 eV (4% of their mean size) and at most 0.37 eV, in 9 cases, and the formation energies by a mean 0.05 eV (4% of their mean size) and at most 0.20 eV, in 9 cases.", "With three times the starts, on the same potential, 1 of 119 states and 1 of 15 tops were new or over 0.05 eV lower."], "sites": [{"site_under_the_outermost_atoms_Å": 0.0, "the_guest_lies": "in the site", "formation_energy_eV": {"rev-vdW-DF2": -0.63, "RPBE": -0.66, "BEEF-vdW": -0.71, "r²SCAN+rVV10": -0.75, "range": "0.12 eV, 17% of their mean size", "signs": "agree"}, "energy_over_that_at_4.7_Å_eV": {"rev-vdW-DF2": 0.62, "RPBE": 0.54, "BEEF-vdW": 0.55, "r²SCAN+rVV10": 0.59, "range": "0.08 eV, 14% of their mean size", "signs": "agree"}, "in_rev-vdW-DF2": {"move_off_the_site_Å": 0.15, "height_over_the_clean_face's_outermost_atoms_Å": -0.15, "nearest_neighbours_Å": {"Al": [2.76, 2.76, 2.76, 2.81, 2.81, 2.81, 2.83, 2.83, 2.83]}, "bader_charge_e": 0.8, "largest_move_of_a_film_atom_Å": 0.05, "it_and_its_neighbours_Å": "Ti 0.00 0.00 -0.15; Al 0.53 -1.53 -2.38; Al 1.06 1.23 -2.38; Al -1.59 0.31 -2.38; Al 2.65 0.93 -0.03; Al -0.52 -2.76 -0.03; Al -2.13 1.83 -0.03; Al 0.51 2.78 -0.03; Al -2.66 -0.95 -0.03; Al 2.16 -1.83 -0.03"}}, {"site_under_the_outermost_atoms_Å": 2.4, "the_guest_lies": "in the site", "formation_energy_eV": {"rev-vdW-DF2": -1.0, "RPBE": -0.95, "BEEF-vdW": -1.02, "r²SCAN+rVV10": -1.11, "range": "0.16 eV, 16% of their mean size", "signs": "agree"}, "energy_over_that_at_4.7_Å_eV": {"rev-vdW-DF2": 0.25, "RPBE": 0.25, "BEEF-vdW": 0.24, "r²SCAN+rVV10": 0.23, "range": "0.02 eV, 8% of their mean size", "signs": "agree"}, "in_rev-vdW-DF2": {"move_off_the_site_Å": 0.01, "height_over_the_clean_face's_outermost_atoms_Å": -2.39, "nearest_neighbours_Å": {"Al": [2.83, 2.83, 2.83, 2.84, 2.84, 2.84, 2.84, 2.84, 2.84, 2.9, 2.9, 2.9]}, "bader_charge_e": 0.8, "largest_move_of_a_film_atom_Å": 0.1, "it_and_its_neighbours_Å": "Ti 0.00 0.00 -2.39; Al 0.53 2.77 -2.43; Al -2.67 -0.93 -2.43; Al 2.14 -1.85 -2.43; Al 2.68 0.92 -2.38; Al -2.14 1.86 -2.38; Al -0.54 -2.79 -2.38; Al 0.51 -1.56 -4.71; Al -1.60 0.34 -4.71; Al 1.10 1.22 -4.71; Al -1.07 -1.23 0.01; Al 1.60 -0.31 0.01; Al -0.53 1.55 0.01"}}, {"site_under_the_outermost_atoms_Å": 4.7, "the_guest_lies": "in the site", "formation_energy_eV": {"rev-vdW-DF2": -1.25, "RPBE": -1.2, "BEEF-vdW": -1.26, "r²SCAN+rVV10": -1.34, "range": "0.14 eV, 11% of their mean size", "signs": "agree"}, "in_rev-vdW-DF2": {"move_off_the_site_Å": 0.07, "height_over_the_clean_face's_outermost_atoms_Å": -4.77, "nearest_neighbours_Å": {"Al": [2.82, 2.82, 2.82, 2.84, 2.84, 2.84, 2.84, 2.84, 2.84, 2.84, 2.84, 2.84]}, "bader_charge_e": 0.79, "largest_move_of_a_film_atom_Å": 0.09, "it_and_its_neighbours_Å": "Ti 0.00 0.00 -4.77; Al 1.57 -0.33 -2.46; Al -0.50 1.53 -2.46; Al -1.07 -1.20 -2.46; Al 2.68 0.93 -4.73; Al -2.14 1.86 -4.73; Al -0.53 -2.79 -4.73; Al -1.60 0.32 -7.10; Al -2.69 -0.92 -4.77; Al 0.52 -1.55 -7.10; Al 0.54 2.79 -4.77; Al 2.15 -1.86 -4.77; Al 1.08 1.23 -7.10"}}], "run_times": ["rev-vdW-DF2 single points on a crystal at several volumes in VASP, 2 runs (1 to 2 atoms): 364 to 539 s each on 16 vCPUs (AMD EPYC).", "RPBE single points on a crystal at several volumes in VASP, 2 runs (1 to 2 atoms): 19 to 63 s each on 16 vCPUs (AMD EPYC).", "BEEF-vdW single points on a crystal at several volumes in VASP, 2 runs (1 to 2 atoms): 347 to 542 s each on 16 vCPUs (AMD EPYC).", "r²SCAN+rVV10 single points on a crystal at several volumes in VASP, 2 runs (1 to 2 atoms): 100 to 160 s each on 16 vCPUs (AMD EPYC).", "a search with the learned potential PET-MAD, 4 runs (42 atoms): 40 to 50 s each on 16 vCPUs (AMD EPYC).", "rev-vdW-DF2 relaxation of a slab in VASP, with the learned potential PET-MAD choosing the steps, 5 runs (42 atoms): 186 to 358 s each on 16 vCPUs (AMD EPYC, Intel Xeon).", "rev-vdW-DF2 single point on a slab in VASP, with Bader's charges by critic2, 4 runs (42 atoms): 227 to 492 s each on 16 vCPUs (AMD EPYC, Intel Xeon).", "RPBE, BEEF-vdW and r²SCAN+rVV10 single points on a slab in VASP, 4 runs (42 atoms): 1,180 to 2,750 s each on 16 vCPUs (AMD EPYC).", "rev-vdW-DF2 test for spin in VASP, 4 runs (42 atoms): 360 to 425 s each on 16 vCPUs (AMD EPYC, Intel Xeon)."]}